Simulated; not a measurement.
{"material": "amorphous B₀.₆Al₀.₄O₁.₅ on Si", "family": "amorphous insulators on silicon, germanium and other cubic channels", "design": {"channel": "Si", "host": "B", "guest": "Al", "share": 0.4, "nitrogen": 0}, "what": "one cell of amorphous B₀.₆Al₀.₄O₁.₅", "formula": "Al20B30O75", "method": "Quenched from the melt with the learned potential PET-MAD, which also gave the vibrations, and relaxed with its cell in r²SCAN (our DFT code). The gap with vibrations is from one snapshot, so its difference from the gap at rest is noisy. A gap is at Γ. It passes over one filled level for every 20 anions, and up to as many empty ones that are spread over fewer than ten atoms. The optical permittivity is from r²SCAN in VASP.", "check_against_measurements": {"summary": "This method failed its check, against internal photoemission from one group on 12 channels and photoemission from seven groups on silicon. Between channels, a change in the insulator's conduction edge over the channel's valence edge was 0.68 eV off (root mean square), where 0.5 was allowed and predicting no change gives 0.70. A change of insulator was 0.69 eV off for electrons, against 0.64, and 0.87 for holes, against 0.92. Without silica, both were about twice as far off as predicting no change. Against internal photoemission, the conduction edges of insulators other than silica lay 0.5 eV too low on silicon, on average, and 0.5 eV too high on germanium. Barriers for holes were 0.7 eV too high on average, and Al₂O₃'s and HfO₂'s on silicon 0.9 to 2.3 eV too high. Nine of the alloy channels weren't compared, SiGe among them. The channel's gap, which the barrier for electrons subtracts, is unchecked, as are the density, the permittivity and the bonds.", "properties": {}}, "caveats": ["By our own rule, a cell is partly crystallised if its cations' strongest Bragg peak is over half a perfect crystal's. Glassy ones have 0.15 to 0.4 of it, and some lie between.", "The hybrid's gaps of these glasses can miss those of real films by about 2 eV either way. Silica's is 9.9 eV against a measured 8.9 (Afanas'ev and Stesmans, 2000)."], "quench_ps": 14.4, "partly_crystallised": false, "density_g_cm3": 1.963, "optical_permittivity_zz": 2.083, "gap_ev": {"r2scan": 5.55, "hse06": 6.627, "dielectric_dependent_pbe0": 9.692, "dielectric_dependent_pbe0_with_vibrations": 9.185}, "cations": {"Al": {"anions_around": 4.3, "median_bond_angstrom": 1.788}, "B": {"anions_around": 3.0, "median_bond_angstrom": 1.365}}, "largest_force_left_ev_angstrom": 0.024, "structure_from_learned_potential": {"lattice_angstrom": [[12.004, 0.0, 0.0], [0.0, 12.004, 0.0], [0.0, 0.0, 12.004]], "sites_fractional": [["O", 0.7607, 0.2132, 0.2493], ["O", 0.0017, 0.7813, 0.4776], ["B", 0.5797, 0.2372, 0.8985], ["O", 0.9902, 0.6542, 0.6789], ["B", 0.7482, 0.2309, 0.5847], ["O", 0.1626, 0.7384, 0.3596], ["O", 0.6238, 0.3331, 0.9439], ["Al", 0.7007, 0.6051, 0.5188], ["Al", 0.307, 0.0163, 0.771], ["O", 0.5897, 0.8928, 0.6629], ["O", 0.1853, 0.0447, 0.6791], ["O", 0.7576, 0.5293, 0.4097], ["B", 0.7451, 0.9755, 0.4391], ["Al", 0.0517, 0.6519, 0.4101], ["O", 0.5796, 0.6928, 0.5054], ["Al", 0.0392, 0.3724, 0.3284], ["O", 0.9275, 0.6102, 0.3547], ["B", 0.6972, 0.4194, 0.6614], ["O", 0.0731, 0.5672, 0.9076], ["Al", 0.7591, 0.0938, 0.92], ["O", 0.1134, 0.5883, 0.5388], ["O", 0.8976, 0.594, 0.9855], ["O", 0.6222, 0.135, 0.9091], ["B", 0.924, 0.2218, 0.4679], ["O", 0.4733, 0.7451, 0.8241], ["O", 0.8575, 0.2026, 0.5571], ["Al", 0.7487, 0.8789, 0.9482], ["O", 0.9951, 0.0765, 0.7373], ["O", 0.7721, 0.732, 0.5605], ["O", 0.4235, 0.9738, 0.8659], ["O", 0.0127, 0.2994, 0.4693], ["Al", 0.6471, 0.8129, 0.5626], ["B", 0.6465, 0.4143, 0.8673], ["O", 0.426, 0.449, 0.2625], ["O", 0.2545, 0.3478, 0.878], ["O", 0.7944, 0.7609, 0.0126], ["Al", 0.2961, 0.7413, 0.0693], ["B", 0.2938, 0.4329, 0.9442], ["O", 0.116, 0.4962, 0.3737], ["O", 0.2677, 0.5417, 0.9148], ["B", 0.6736, 0.5091, 0.1338], ["O", 0.1971, 0.2032, 0.0035], ["B", 0.9788, 0.6319, 0.9169], ["B", 0.0396, 0.5652, 0.6341], ["O", 0.1413, 0.9155, 0.303], ["O", 0.0773, 0.9995, 0.5156], ["B", 0.1716, 0.8058, 0.2665], ["O", 0.9822, 0.1526, 0.0632], ["B", 0.0097, 0.7536, 0.7427], ["O", 0.8512, 0.2017, 0.927], ["B", 0.0863, 0.1238, 0.7011], ["O", 0.4589, 0.862, 0.4042], ["Al", 0.4971, 0.8784, 0.7696], ["B", 0.1777, 0.6077, 0.9222], ["O", 0.4823, 0.2562, 0.8375], ["O", 0.7265, 0.3432, 0.581], ["O", 0.1553, 0.0824, 0.1991], ["O", 0.3708, 0.8568, 0.022], ["O", 0.8955, 0.4199, 0.3073], ["O", 0.0182, 0.4585, 0.6561], ["O", 0.6858, 0.3777, 0.7678], ["B", 0.3168, 0.8368, 0.6038], ["B", 0.4695, 0.3594, 0.4921], ["O", 0.829, 0.9408, 0.5027], ["O", 0.3536, 0.7414, 0.5654], ["O", 0.3048, 0.1631, 0.8368], ["Al", 0.1101, 0.8723, 0.4426], ["B", 0.2485, 0.2406, 0.9145], ["O", 0.0087, 0.9385, 0.9228], ["O", 0.9084, 0.1711, 0.3683], ["O", 0.9749, 0.7328, 0.8634], ["B", 0.9019, 0.2319, 0.0229], ["B", 0.8027, 0.1453, 0.325], ["O", 0.3593, 0.8996, 0.6884], ["Al", 0.9493, 0.0051, 0.0458], ["B", 0.524, 0.9451, 0.4383], ["Al", 0.4451, 0.7242, 0.4537], ["O", 0.2396, 0.937, 0.8898], ["O", 0.6127, 0.8544, 0.8995], ["O", 0.1967, 0.786, 0.164], ["O", 0.2245, 0.8897, 0.5489], ["B", 0.5489, 0.7576, 0.9047], ["O", 0.4596, 0.4579, 0.4571], ["O", 0.1998, 0.4045, 0.5322], ["Al", 0.1147, 0.2007, 0.1255], ["B", 0.4111, 0.1855, 0.7903], ["O", 0.1933, 0.7202, 0.9544], ["Al", 0.888, 0.8207, 0.56], ["B", 0.8562, 0.5235, 0.3577], ["O", 0.7931, 0.9742, 0.8332], ["O", 0.4789, 0.2664, 0.5358], ["O", 0.9281, 0.8422, 0.7004], ["B", 0.1555, 0.4913, 0.4811], ["O", 0.3647, 0.6299, 0.1144], ["O", 0.0943, 0.3078, 0.2175], ["O", 0.6921, 0.4259, 0.2014], ["O", 0.3602, 0.4101, 0.0305], ["O", 0.6794, 0.5254, 0.6357], ["O", 0.1095, 0.2288, 0.6792], ["O", 0.8808, 0.3233, 0.0827], ["O", 0.6272, 0.5251, 0.8887], ["Al", 0.5278, 0.1336, 0.5847], ["Al", 0.0841, 0.3419, 0.5986], ["Al", 0.9324, 0.9596, 0.7913], ["O", 0.4933, 0.044, 0.4781], ["B", 0.4281, 0.5133, 0.3519], ["O", 0.5665, 0.5145, 0.0803], ["O", 0.6696, 0.1538, 0.6065], ["O", 0.4074, 0.6212, 0.3623], ["O", 0.0085, 0.949, 0.1639], ["O", 0.6434, 0.9134, 0.4475], ["O", 0.7458, 0.5923, 0.1059], ["O", 0.4283, 0.1185, 0.6992], ["Al", 0.4171, 0.5007, 0.1276], ["Al", 0.8085, 0.3425, 0.2058], ["O", 0.7418, 0.0562, 0.3614], ["O", 0.7995, 0.9963, 0.0323], ["Al", 0.1221, 0.8398, 0.889], ["B", 0.1614, 0.9826, 0.5849], ["B", 0.5838, 0.5754, 0.9803], ["B", 0.8109, 0.6526, 0.0328], ["B", 0.3474, 0.9192, 0.9356], ["B", 0.0991, 0.99, 0.2157], ["O", 0.5649, 0.6837, 0.9889], ["O", 0.1152, 0.805, 0.7479]]}, "structure_after_r2scan": {"lattice_angstrom": [[11.87, -0.023, 0.278], [-0.023, 11.977, -0.234], [0.278, -0.234, 12.29]], "sites_fractional": [["O", 0.7472, 0.2261, 0.2746], ["O", 0.0118, 0.7843, 0.4861], ["B", 0.5778, 0.2396, 0.8977], ["O", 0.9933, 0.6566, 0.6759], ["B", 0.7442, 0.2334, 0.5813], ["O", 0.1691, 0.74, 0.3551], ["O", 0.625, 0.3376, 0.9364], ["Al", 0.704, 0.6076, 0.528], ["Al", 0.3032, 0.0126, 0.7742], ["O", 0.5887, 0.8951, 0.6665], ["O", 0.1888, 0.0458, 0.6802], ["O", 0.7582, 0.5315, 0.416], ["B", 0.7503, 0.9771, 0.4433], ["Al", 0.0613, 0.6528, 0.4163], ["O", 0.5817, 0.6913, 0.5136], ["Al", 0.0416, 0.3721, 0.3294], ["O", 0.9346, 0.6115, 0.3688], ["B", 0.6984, 0.4224, 0.6599], ["O", 0.0757, 0.5659, 0.8868], ["Al", 0.7549, 0.0966, 0.9271], ["O", 0.1226, 0.5889, 0.5367], ["O", 0.8951, 0.594, 0.9659], ["O", 0.6184, 0.1379, 0.9131], ["B", 0.9251, 0.2266, 0.4656], ["O", 0.471, 0.7411, 0.8238], ["O", 0.8577, 0.209, 0.5554], ["Al", 0.7437, 0.8813, 0.9448], ["O", 0.9973, 0.0829, 0.743], ["O", 0.7754, 0.7374, 0.5648], ["O", 0.4182, 0.9715, 0.8661], ["O", 0.0163, 0.302, 0.466], ["Al", 0.6482, 0.8153, 0.5645], ["B", 0.6529, 0.4164, 0.8628], ["O", 0.4251, 0.4477, 0.2495], ["O", 0.246, 0.344, 0.8901], ["O", 0.7946, 0.765, 0.0007], ["Al", 0.2884, 0.7394, 0.0643], ["B", 0.2935, 0.4322, 0.947], ["O", 0.1233, 0.4941, 0.3738], ["O", 0.2697, 0.5401, 0.9171], ["B", 0.6771, 0.5186, 0.13], ["O", 0.1975, 0.1959, 0.0111], ["B", 0.9808, 0.6317, 0.9009], ["B", 0.0453, 0.5667, 0.6304], ["O", 0.1187, 0.9084, 0.2992], ["O", 0.0908, 0.0065, 0.5157], ["B", 0.1604, 0.8008, 0.2618], ["O", 0.9775, 0.1479, 0.0709], ["B", 0.0151, 0.7581, 0.7359], ["O", 0.8515, 0.201, 0.9406], ["B", 0.0888, 0.127, 0.6985], ["O", 0.4654, 0.8522, 0.4119], ["Al", 0.4939, 0.8739, 0.7713], ["B", 0.1784, 0.6055, 0.9141], ["O", 0.481, 0.2547, 0.8399], ["O", 0.7172, 0.3447, 0.5756], ["O", 0.1441, 0.0716, 0.1985], ["O", 0.3583, 0.8594, 0.0197], ["O", 0.8983, 0.4224, 0.3126], ["O", 0.023, 0.4602, 0.6504], ["O", 0.6917, 0.3788, 0.7625], ["B", 0.3153, 0.8324, 0.6057], ["B", 0.4685, 0.3466, 0.4852], ["O", 0.8354, 0.9447, 0.5024], ["O", 0.3497, 0.734, 0.5668], ["O", 0.3017, 0.1606, 0.8412], ["Al", 0.118, 0.8758, 0.4418], ["B", 0.2451, 0.2365, 0.9231], ["O", 0.0031, 0.9403, 0.9213], ["O", 0.9072, 0.1779, 0.3665], ["O", 0.9816, 0.7363, 0.8579], ["B", 0.8993, 0.2288, 0.0358], ["B", 0.7971, 0.153, 0.3351], ["O", 0.3562, 0.8932, 0.6916], ["Al", 0.9404, 0.0018, 0.047], ["B", 0.5278, 0.9393, 0.4435], ["Al", 0.4492, 0.716, 0.4591], ["O", 0.2321, 0.9364, 0.8908], ["O", 0.6098, 0.8527, 0.8964], ["O", 0.1809, 0.7784, 0.1593], ["O", 0.2328, 0.8908, 0.5467], ["B", 0.5457, 0.7554, 0.9015], ["O", 0.4693, 0.4357, 0.435], ["O", 0.2075, 0.4037, 0.5235], ["Al", 0.1117, 0.1915, 0.1306], ["B", 0.4101, 0.1827, 0.7938], ["O", 0.1901, 0.7186, 0.9491], ["Al", 0.8916, 0.828, 0.5636], ["B", 0.8609, 0.5258, 0.3668], ["O", 0.7917, 0.978, 0.8366], ["O", 0.4697, 0.2626, 0.5418], ["O", 0.9337, 0.8476, 0.7007], ["B", 0.1635, 0.4899, 0.4765], ["O", 0.36, 0.6343, 0.114], ["O", 0.0984, 0.3026, 0.2205], ["O", 0.6951, 0.4438, 0.2022], ["O", 0.3648, 0.4139, 0.0252], ["O", 0.6853, 0.5301, 0.6416], ["O", 0.1115, 0.2286, 0.666], ["O", 0.8766, 0.3191, 0.0996], ["O", 0.639, 0.5282, 0.8889], ["Al", 0.5243, 0.1322, 0.5858], ["Al", 0.0891, 0.3415, 0.5909], ["Al", 0.9341, 0.9656, 0.7947], ["O", 0.4932, 0.0396, 0.4812], ["B", 0.4341, 0.5022, 0.3439], ["O", 0.5707, 0.5201, 0.0775], ["O", 0.667, 0.154, 0.603], ["O", 0.4158, 0.6092, 0.3701], ["O", 0.9936, 0.9419, 0.1595], ["O", 0.6491, 0.9115, 0.4528], ["O", 0.7483, 0.6017, 0.0974], ["O", 0.4283, 0.1147, 0.7029], ["Al", 0.4162, 0.5063, 0.1232], ["Al", 0.8011, 0.349, 0.22], ["O", 0.7434, 0.0584, 0.3701], ["O", 0.7893, 0.998, 0.0329], ["Al", 0.1166, 0.8351, 0.885], ["B", 0.1708, 0.9859, 0.5841], ["B", 0.5882, 0.5781, 0.9792], ["B", 0.811, 0.6572, 0.0194], ["B", 0.3384, 0.9194, 0.9354], ["B", 0.0826, 0.9812, 0.2131], ["O", 0.5588, 0.6848, 0.9843], ["O", 0.1222, 0.8077, 0.7428]]}, "run_times": ["r²SCAN and HSE06 on the channel's crystal in our DFT code (8 atoms): 26 s on 16 vCPUs (Intel Xeon).", "melt, quench and vibrations of the glass with PET-MAD, 6 runs (125 atoms): 2,730 to 4,845 s each on 4 vCPUs (AMD EPYC).", "r²SCAN relaxation of the glass in our DFT code, 6 runs (125 atoms): 120 to 436 s each on 16 vCPUs (AMD EPYC, Intel Xeon).", "levels of the glass in our DFT code, once with HSE06 and twice with dielectric-dependent PBE0, 6 runs (125 atoms): 251 to 324 s each on 16 vCPUs (AMD EPYC, Intel Xeon).", "melt and quench of the insulator on the channel with PET-MAD, 10 runs (249 atoms): 759 to 1,491 s each on 16 vCPUs (AMD EPYC, Intel Xeon).", "r²SCAN relaxation of the stack in our DFT code, 10 runs (249 atoms): 103 to 254 s each on 16 vCPUs (AMD EPYC, Intel Xeon)."]}